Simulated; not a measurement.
{"formula": "SnSiO3", "space_group": "R-3", "property": "effective masses", "method": {"name": "r²SCAN+rVV10 without spin–orbit coupling or phonons, as the bare bands' conductivity masses, averaged over each edge's carriers at 300 K", "program": "The DFT code and BoltzTraP2 26.3.1", "known_error": "In our tests against HSE06 with spin–orbit coupling, r²SCAN's mean masses were 8% off for the electrons of 12 semiconductors and 13% off for the holes of nine, which were mostly too light."}, "notes": ["A carrier's mass is the harmonic mean over directions.", "The distance to the next band is the least at one k-point, among the states within 0.1 eV of the edge.", "Coordinates of k are in the reciprocal axes of the conventional cell.", "The remaining notes are on the crystal's structure and ground state.", "The gap in r²SCAN+rVV10 is typically 20 to 30% too narrow, by our tests."], "caution": "The crystal's structure or ground state is in some doubt; see the notes after the results.", "values": {"electron_mass_mₑ": 0.9, "electron_masses_by_direction_mₑ": {"in the ab plane": 0.64, "along c": 4.4}, "electron_density_of_states_mass_mₑ": 3.5, "effective_density_of_conduction_states_at_300_K_per_cm3": 1.6e+20, "conduction_bottom_at": "near k = (0.33, 0.29, 0.33)", "distance_to_the_next_conduction_band_eV": 1.59, "hole_mass_mₑ": 0.45, "hole_masses_by_direction_mₑ": {"in the ab plane": 0.49, "along c": 0.38}, "hole_density_of_states_mass_mₑ": 0.44, "effective_density_of_valence_states_at_300_K_per_cm3": 7.3e+18, "valence_top_at": "Γ", "distance_to_the_next_valence_band_eV": 2.61}, "structure": {"cell": {"a": 4.69, "c": 20.961}, "sites": [["Sn", "6c", 0, 0, 0.1043], ["Si", "6c", 0, 0, 0.3333], ["O", "18f", 0.0003, 0.3714, 0.0466]], "relaxed_in": "r²SCAN+rVV10", "starting_structure": "a calculated one from the Open Quantum Materials Database"}, "ground_state": {"method": "r²SCAN+rVV10", "program": "dft", "energy_above_hull_meV_per_atom": 50, "magnetic_order": "none"}, "notes_on_the_results": {"notes": ["The remaining notes are on the crystal's structure and ground state.", "Another structure of this formula, one from the Materials Project in space group P2/c, lies 12 meV per atom below the crystal."]}, "run_times": {"this_property": ["r²SCAN+rVV10 single point with band energies, 3 runs (10 atoms, 81 k-points): from 5 s (bands at 1 k-point) to 9 s (bands at 68 k-points) on 4 vCPUs (AMD EPYC), summing to 20 s.", "r²SCAN+rVV10 single point with band energies, 4 runs (10 atoms, 81 k-points): from 9 s (bands at 278 k-points) to 10 s (bands at 320 k-points) on 16 vCPUs (AMD EPYC), summing to 39 s.", "BoltzTraP2, band interpolation and Boltzmann transport (10 atoms, 2 bands, 597 irreducible k-points): 24 s on 4 vCPUs (Intel Xeon).", "Together these used 13 vCPU-minutes."]}}